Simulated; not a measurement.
{"formula": "Nb5WMo6", "space_group": "Immm", "property": "relaxed structure and formation energy", "method": {"name": "r²SCAN", "program": "dft", "known_error": "On alloys and other crystals with few anions or none in our tests, it missed measured formation enthalpies by 0.05 eV per atom and volumes by 1.5% on average. Its competing phases and elements may have used any of our builds. Put on one zero, their energies agreed within 0.13 meV per atom in nine of ten, but about one magnetic run in fifty ended in another state."}, "notes": ["A learned potential took the relaxation's first steps, and DFT finished it. No distortion of lower symmetry was looked for, except any that an order of spins or orbitals brings, so the crystal may be unstable against one.", "The values with spin–orbit coupling rest on a further run, with no atom moved. All the others leave it out.", "The hull is built from a list of measured and predicted phases of these elements, in the same method. Most of those were relaxed by a learned potential and then loosely by DFT, which in a few left the potential's cell as it was.", "In our tests the cohesive energies of 22 transition metals missed by 0.4 eV per atom on average, and a compound carries its elements' errors in proportion.", "The states at the Fermi level are averaged over about 0.1 eV.", "A label such as Nb1 counts that element's sites, in the structure's order.", "The formation energy is relative to bcc Nb, bcc W and bcc Mo.", "Our list of phases has no other structure of this formula, so none was compared."], "structure": {"cell": {"a": 4.539, "b": 6.412, "c": 13.617}, "sites": [["Nb", "2a", 0, 0, 0], ["Nb", "4i", 0, 0, 0.3343], ["Nb", "4j", 0.5, 0, 0.1668], ["W", "2d", 0.5, 0, 0.5], ["Mo", "4h", 0, 0.2471, 0.5], ["Mo", "8l", 0, 0.2515, 0.1653]], "relaxed_in": "r²SCAN", "before_relaxation": {"source": "a calculated one from the Alexandria database", "space_group": "Immm", "cell": {"a": 4.563, "b": 6.438, "c": 13.669}, "sites": [["Nb", "2a", 0, 0, 0], ["Nb", "4i", 0, 0, 0.3342], ["Nb", "4j", 0.5, 0, 0.1667], ["W", "2d", 0.5, 0, 0.5], ["Mo", "4h", 0, 0.2471, 0.5], ["Mo", "8l", 0, 0.2514, 0.1653]]}}, "values": {"formation_energy_eV_per_atom": -0.124, "energy_above_hull_meV_per_atom": 3, "cohesive_energy_eV_per_atom": 6.28, "band_gap_eV": 0.0, "states_at_fermi_level_per_eV_per_atom": 0.53, "unenhanced_sommerfeld_coefficient_mJ_per_K2_per_mol_of_atoms": 1.24, "density_g_per_cm3": 10.26, "volume_Å3_per_atom": 16.51, "magnetic_order": "none", "formation_energy_with_spin_orbit_eV_per_atom": -0.122, "band_gap_with_spin_orbit_eV": 0.0, "states_at_fermi_level_with_spin_orbit_per_eV_per_atom": 0.53, "dimensions_of_bonding": 3, "is_polar": false, "nearest_neighbours_Å": {"Nb–Mo": 2.76, "W–Mo": 2.76}, "neighbours": {"Nb1": "8 Mo (4 at 2.77 and 4 at 2.79 Å), 2 W at 3.21 Å and 4 Nb at 3.21 Å", "Nb2": "8 Mo (2 at 2.76, 4 at 2.77 and 2 at 2.81 Å), 2 W at 3.20 Å and 4 Nb (2 at 3.21 and 2 at 3.22 Å)", "Nb3": "8 Mo (4 at 2.78 and 4 at 2.79 Å) and 6 Nb (4 at 3.21 and 2 at 3.22 Å)", "W": "8 Mo (4 at 2.76 and 4 at 2.77 Å) and 6 Nb (4 at 3.20 and 2 at 3.21 Å)", "Mo1": "6 Nb (2 at 2.76 and 4 at 2.79 Å), 2 W at 2.77 Å and 6 Mo (1 at 3.17, 4 at 3.20 and 1 at 3.24 Å)", "Mo2": "1 W at 2.76 Å, 7 Nb at 2.77 to 2.81 Å and 6 Mo at 3.19 to 3.24 Å"}, "lowest_mixture_of_other_formulas": [{"formula": "Nb4Mo5", "space_group": "P-3m1", "share_of_atoms": 0.667, "formation_energy_eV_per_atom": -0.133, "structure_is_by_analogy": true}, {"formula": "Nb3W2Mo3", "space_group": "Immm", "share_of_atoms": 0.296, "formation_energy_eV_per_atom": -0.117, "structure_is_by_analogy": true}, {"formula": "NbWMo2", "space_group": "Fm-3m", "share_of_atoms": 0.037, "formation_energy_eV_per_atom": -0.107, "structure_is_from": "OQMD"}], "energy_above_that_mixture_meV_per_atom": 3}, "notes_on_the_results": {"notes": ["The relaxed crystal is itself among the listed phases, one from Alexandria.", "No lower state came from starting with parallel spins."]}, "run_times": {"relaxation_and_ground_state": ["The learned potential PET-MAD, first guess at the structure, which DFT may not use (12 atoms): 17 s on 4 vCPUs (AMD EPYC).", "r²SCAN single point, 4 runs (12 atoms): from 11 s (160 k-points, light settings) to 30 s (160 k-points, spin-polarised, light settings) on 4 vCPUs (AMD EPYC), summing to 82 s.", "r²SCAN single point (12 atoms, 480 k-points): 11 s on 16 vCPUs (AMD EPYC).", "r²SCAN relaxation, 2 runs (12 atoms): 11 s (192 k-points, 5 steps) and 18 s (480 k-points, 4 steps) on 16 vCPUs (AMD EPYC).", "r²SCAN single point with band energies (12 atoms, 240 k-points, bands at 194 k-points): 13 s on 16 vCPUs (AMD EPYC).", "r²SCAN single point with density of states (12 atoms, 135 k-points, 1,080-point k-mesh for the density of states): 12 s on 16 vCPUs (AMD EPYC).", "r²SCAN+SOC single point with density of states (12 atoms, 135 k-points, 1,080-point k-mesh for the density of states): 35 s on 16 vCPUs (AMD EPYC).", "Together these used 33 vCPU-minutes."]}}